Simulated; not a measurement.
{"formula": "Li2SrYF8", "space_group": "I-4", "property": "magnetic ground state among collinear orders", "method": {"name": "r²SCAN", "program": "dft", "known_error": "On oxides and halides that come out as metals without a U in our tests, it told rightly whether a magnet has a net moment or is an antiferromagnet in 25 of 44, and gave moments to 32 of 38 that have no magnetic order. Its competing phases and elements may have used any of our builds. Put on one zero, their energies agreed within 0.13 meV per atom in nine of ten, but about one magnetic run in fifty ended in another state."}, "notes": ["The moments are spins alone, and a site's is that within a sphere whose radius is about 0.4 of its atom's shortest bond.", "A label such as F1 counts that element's sites, in the structure's order.", "r²SCAN can give a metal moments that are too large, or that the real one lacks, and can choose the wrong order."], "caution": "Some of these results are doubtful; see the notes after them.", "structure": {"cell": {"a": 5.226, "c": 11.35}, "sites": [["Li", "2a", 0, 0, 0], ["Li", "2c", 0, 0.5, 0.25], ["Sr", "2b", 0, 0, 0.5], ["Y", "2d", 0, 0.5, 0.75], ["F", "8g", 0.1306, 0.2744, 0.9122], ["F", "8g", 0.1634, 0.779, 0.321]], "relaxed_in": "r²SCAN", "starting_structure": "a calculated one from the Alexandria database"}, "values": {"magnetic_order": "ferromagnetic", "kind_of_order_is_decided_in_this_method": false, "net_moment_μB_per_formula_unit": 1.0, "magnetisation_T": 0.075, "site_moments_μB": {"F1": 0.12, "F2": 0.12}, "spin_polarisation_at_fermi_level_percent": -100, "whole_band_gap_of_the_insulating_spin_eV": 9.0, "list_of_orders": [{"order": "parallel spins", "energy_meV_per_magnetic_atom": 0}, {"order": "no moments", "energy_meV_per_magnetic_atom": 13.4}]}, "ground_state": {"method": "r²SCAN", "program": "dft", "energy_above_hull_meV_per_atom": 92}, "notes_on_the_results": {"notes": ["By their coarse meshes of k-points, the list's energies can be several meV off.", "The polarisation is averaged over about 0.1 eV, and is negative since it favours the minority spin.", "The magnetic order is undecided, since a rougher run with opposed spins, which are slight within the atomic spheres, ended near or below parallel spins and wasn't followed up. The values are for the lowest of the other states.", "No state is clearly lower than this one, of those found from eight collinear starts. The list's distances and energies, per F, are from rougher runs with fewer k-points, on the structure relaxed from parallel spins. With the full k-points, and relaxed only where that promised a gain, the best other state lies 13.5 meV per F higher. One rougher run, whose opposed spins are slight within the atomic spheres, ended 1.2 meV per F above parallel spins, and isn't counted among the other states. So parallel spins may lead by less or not at all.", "The ground state's Fermi level lies less than 0.1 eV below a gap of about 8.5 eV, with 1 hole between them for every 12 atoms. It is a half-metal, with its gap in the majority spin. The crystal's carriers and moments are those of holes in its anions' p bands. A functional without exact exchange spreads such holes too far, and so can a hybrid on the same symmetric structure. A real crystal would probably trap them, on single anions or in bonds between two, and not be a magnetic metal."]}}